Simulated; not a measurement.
{"material": "amorphous Si₀.₇Tm₀.₃O₁.₈₅ on GaN", "family": "amorphous insulators on GaN and silicon carbide", "design": {"channel": "GaN", "host": "Si", "guest": "Tm", "share": 0.3, "nitrogen": 0}, "what": "one periodic stack of amorphous Si₀.₇Tm₀.₃O₁.₈₅ and GaN(0001), with two interfaces", "formula": "Ga120Tm12H18N120O83Si28", "method": "Quenched from the melt with the learned potential PET-MAD, and partly relaxed in r²SCAN (our DFT code) with the channel's inner planes held. The barriers use this stack's line-up, HSE06 edges for the channel, and dielectric-dependent PBE0 edges for the vibrating glass. The channel is two mirrored halves, whose backs are capped with hydrogen and face each other across a gap.", "check_against_measurements": {"summary": "Barriers for holes were compared with 18 photoemission values from three groups, mostly of simple oxides on GaN. A change of insulator within one group's values was 0.63 eV off, against 1.03 eV for predicting no change, but among the metal oxides alone it was hardly better than predicting no change. Barriers for electrons failed the same check (1.6 eV off, no better than no change), and oxynitrides, the interface's own dipole and the other properties are unchecked.", "properties": {"barrier for holes": {"bar": "missed, with an error in a change of 0.63 eV, where 0.5 was allowed and predicting no change gives 1.03", "least_change_taken_as_resolved": "0.65 eV"}}, "failed": {"barrier for electrons": "an error in a change of 1.63 eV, against a bar of 0.50 and 1.60 for predicting no change"}}, "known_limit": "Against 12 measured cases on GaN and SiC, ten of this method's conduction edges were within about 0.8 eV, as often high as low. MgO's was about 3 eV too low, and that of an oxide of Al and Ti 1.5 eV too high. So a change in the barrier for electrons between insulators was no better than predicting none. Where our DFT code holds a lanthanide's 4f shell in the core, it uses pslibrary's PAW files with an added f projector. That projector was set by agreement with VASP, so a repeat in VASP isn't wholly independent.", "caveats": ["The learned potential treated Tm as Lu. DFT has Tm with its 4f shell in the core, so the edges leave out any 4f levels.", "By our own rule, a cell is partly crystallised if its cations' strongest Bragg peak is over half a perfect crystal's. Glassy ones have 0.15 to 0.4 of it, and some lie between.", "The hybrid's gaps of these glasses can miss those of real films by about 2 eV either way. Silica's is 9.9 eV against a measured 8.9 (Afanas'ev and Stesmans, 2000), and MgO's barriers on GaN are 2.3 eV for holes and 0.1 for electrons, against a measured 1.2 and 2.8 (Supardan and colleagues, 2019)."], "against_photoemission": "This very pair wasn't compared. In the check's SiO₂ on GaN, the barrier for holes is within 0.1 eV of the median of 2 series of measurements (whose values span 1.2 eV). This design may miss by another amount.", "quench_ps": 13.8, "partly_crystallised": false, "strongest_bragg_peak_of_the_cations": 0.233, "barriers_ev": {"electrons": 3.647, "holes": 1.316}, "r2scan_gap_at_one_k_point_ev": 1.612, "largest_force_left_ev_angstrom": 0.142, "structure_from_learned_potential": {"lattice_angstrom": [[9.567, 5.524, 0.0], [-9.567, 5.524, 0.0], [0.0, 0.0, 46.435]], "sites_fractional": [["Ga", 0.0004, 0.5024, 0.6035], ["Ga", 0.1682, 0.8387, 0.6043], ["Ga", 0.9964, 0.0074, 0.6056], ["Ga", 0.1677, 0.3357, 0.5972], ["Ga", 0.334, 0.6706, 0.6057], ["Ga", 0.3365, 0.1666, 0.6009], ["Ga", 0.4993, 0.4988, 0.6008], ["Ga", 0.6674, 0.8331, 0.604], ["Ga", 0.5072, 0.006, 0.6052], ["Ga", 0.6682, 0.3353, 0.6009], ["Ga", 0.8348, 0.6687, 0.6038], ["Ga", 0.8307, 0.1698, 0.6058], ["N", 0.1695, 0.6726, 0.5908], ["N", 0.3366, 0.0002, 0.5904], ["N", 0.1691, 0.1681, 0.5904], ["N", 0.3332, 0.5042, 0.5898], ["N", 0.5012, 0.8357, 0.5915], ["N", 0.4999, 0.3315, 0.5879], ["N", 0.6668, 0.6656, 0.5897], ["N", 0.8314, 0.0043, 0.5906], ["N", 0.6683, 0.1697, 0.5888], ["N", 0.8327, 0.5031, 0.5894], ["N", 0.0011, 0.8411, 0.5914], ["N", 0.9999, 0.3332, 0.5904], ["Ga", 0.1677, 0.6679, 0.5487], ["Ga", 0.3343, 0.999, 0.5481], ["Ga", 0.1664, 0.1651, 0.5473], ["Ga", 0.3344, 0.5024, 0.5472], ["Ga", 0.5004, 0.8339, 0.549], ["Ga", 0.5004, 0.3329, 0.5467], ["Ga", 0.6676, 0.6673, 0.5479], ["Ga", 0.8328, 0.0009, 0.5487], ["Ga", 0.6666, 0.1663, 0.5477], ["Ga", 0.8332, 0.5008, 0.5477], ["Ga", 0.0003, 0.8345, 0.5488], ["Ga", 0.9976, 0.3327, 0.5477], ["N", 0.0, 0.5, 0.5345], ["N", 0.1667, 0.8333, 0.5345], ["N", 0.0, 0.0, 0.5345], ["N", 0.1667, 0.3333, 0.5345], ["N", 0.3333, 0.6667, 0.5345], ["N", 0.3333, 0.1667, 0.5345], ["N", 0.5, 0.5, 0.5345], ["N", 0.6667, 0.8333, 0.5345], ["N", 0.5, 0.0, 0.5345], ["N", 0.6667, 0.3333, 0.5345], ["N", 0.8333, 0.6667, 0.5345], ["N", 0.8333, 0.1667, 0.5345], ["Ga", 0.0, 0.5, 0.4924], ["Ga", 0.1667, 0.8333, 0.4924], ["Ga", 0.0, 0.0, 0.4924], ["Ga", 0.1667, 0.3333, 0.4924], ["Ga", 0.3333, 0.6667, 0.4924], ["Ga", 0.3333, 0.1667, 0.4924], ["Ga", 0.5, 0.5, 0.4924], ["Ga", 0.6667, 0.8333, 0.4924], ["Ga", 0.5, 0.0, 0.4924], ["Ga", 0.6667, 0.3333, 0.4924], ["Ga", 0.8333, 0.6667, 0.4924], ["Ga", 0.8333, 0.1667, 0.4924], ["N", 0.1667, 0.6667, 0.4786], ["N", 0.3333, 1.0, 0.4786], ["N", 0.1667, 0.1667, 0.4786], ["N", 0.3333, 0.5, 0.4786], ["N", 0.5, 0.8333, 0.4786], ["N", 0.5, 0.3333, 0.4786], ["N", 0.6667, 0.6667, 0.4786], ["N", 0.8333, 1.0, 0.4786], ["N", 0.6667, 0.1667, 0.4786], ["N", 0.8333, 0.5, 0.4786], ["N", 0.0, 0.8333, 0.4786], ["N", 1.0, 0.3333, 0.4786], ["Ga", 0.1667, 0.6667, 0.4364], ["Ga", 0.3333, 1.0, 0.4364], ["Ga", 0.1667, 0.1667, 0.4364], ["Ga", 0.3333, 0.5, 0.4364], ["Ga", 0.5, 0.8333, 0.4364], ["Ga", 0.5, 0.3333, 0.4364], ["Ga", 0.6667, 0.6667, 0.4364], ["Ga", 0.8333, 1.0, 0.4364], ["Ga", 0.6667, 0.1667, 0.4364], ["Ga", 0.8333, 0.5, 0.4364], ["Ga", 0.0, 0.8333, 0.4364], ["Ga", 1.0, 0.3333, 0.4364], ["N", 0.0, 0.5, 0.4227], ["N", 0.1667, 0.8333, 0.4227], ["N", 0.0, 0.0, 0.4227], ["N", 0.1667, 0.3333, 0.4227], ["N", 0.3333, 0.6667, 0.4227], ["N", 0.3333, 0.1667, 0.4227], ["N", 0.5, 0.5, 0.4227], ["N", 0.6667, 0.8333, 0.4227], ["N", 0.5, 0.0, 0.4227], ["N", 0.6667, 0.3333, 0.4227], ["N", 0.8333, 0.6667, 0.4227], ["N", 0.8333, 0.1667, 0.4227], ["Ga", 0.0, 0.5, 0.3805], ["Ga", 0.1667, 0.8333, 0.3805], ["Ga", 0.0, 0.0, 0.3805], ["Ga", 0.1667, 0.3333, 0.3805], ["Ga", 0.3333, 0.6667, 0.3805], ["Ga", 0.3333, 0.1667, 0.3805], ["Ga", 0.5, 0.5, 0.3805], ["Ga", 0.6667, 0.8333, 0.3805], ["Ga", 0.5, 0.0, 0.3805], ["Ga", 0.6667, 0.3333, 0.3805], ["Ga", 0.8333, 0.6667, 0.3805], ["Ga", 0.8333, 0.1667, 0.3805], ["N", 0.1667, 0.6667, 0.3667], ["N", 0.3333, 1.0, 0.3667], ["N", 0.1667, 0.1667, 0.3667], ["N", 0.3333, 0.5, 0.3667], ["N", 0.5, 0.8333, 0.3667], ["N", 0.5, 0.3333, 0.3667], ["N", 0.6667, 0.6667, 0.3667], ["N", 0.8333, 1.0, 0.3667], ["N", 0.6667, 0.1667, 0.3667], ["N", 0.8333, 0.5, 0.3667], ["N", 0.0, 0.8333, 0.3667], ["N", 1.0, 0.3333, 0.3667], ["H", 0.3333, 1.0, 0.3448], ["H", 0.1667, 0.1667, 0.3448], ["H", 0.3333, 0.5, 0.3448], ["H", 0.5, 0.8333, 0.3448], ["H", 0.6667, 0.6667, 0.3448], ["H", 0.6667, 0.1667, 0.3448], ["H", 0.8333, 0.5, 0.3448], ["H", 0.0, 0.8333, 0.3448], ["H", 1.0, 0.3333, 0.3448], ["Ga", 0.9976, 0.4993, 0.9984], ["Ga", 0.1653, 0.827, 0.9983], ["Ga", 0.9989, 0.993, 0.001], ["Ga", 0.1659, 0.3305, 0.9998], ["Ga", 0.3309, 0.6648, 0.0003], ["Ga", 0.3323, 0.1633, 0.0057], ["Ga", 0.4981, 0.5, 0.0007], ["Ga", 0.6642, 0.8318, 0.9982], ["Ga", 0.4993, 0.0009, 0.0005], ["Ga", 0.677, 0.3306, 0.0017], ["Ga", 0.8227, 0.6527, 0.9994], ["Ga", 0.8328, 0.1597, 0.9995], ["N", 0.1668, 0.6643, 0.014], ["N", 0.3321, 0.9975, 0.0144], ["N", 0.166, 0.1631, 0.0148], ["N", 0.3311, 0.4954, 0.0141], ["N", 0.4993, 0.834, 0.0133], ["N", 0.5035, 0.3323, 0.012], ["N", 0.6633, 0.6657, 0.0139], ["N", 0.8321, 0.9937, 0.0134], ["N", 0.6671, 0.1593, 0.0158], ["N", 0.8358, 0.4988, 0.0155], ["N", 0.9936, 0.8225, 0.0124], ["N", 0.998, 0.3303, 0.0122], ["Ga", 0.1666, 0.6663, 0.0555], ["Ga", 0.3332, 0.9979, 0.0566], ["Ga", 0.1655, 0.1664, 0.0569], ["Ga", 0.3328, 0.4997, 0.056], ["Ga", 0.5004, 0.8336, 0.0554], ["Ga", 0.5021, 0.3346, 0.0562], ["Ga", 0.6673, 0.6677, 0.0558], ["Ga", 0.8323, 0.999, 0.0556], ["Ga", 0.667, 0.1652, 0.0566], ["Ga", 0.8349, 0.5008, 0.0564], ["Ga", 0.9991, 0.831, 0.0551], ["Ga", 0.999, 0.3334, 0.055], ["N", 0.0, 0.5, 0.0697], ["N", 0.1667, 0.8333, 0.0697], ["N", 0.0, 0.0, 0.0697], ["N", 0.1667, 0.3333, 0.0697], ["N", 0.3333, 0.6667, 0.0697], ["N", 0.3333, 0.1667, 0.0697], ["N", 0.5, 0.5, 0.0697], ["N", 0.6667, 0.8333, 0.0697], ["N", 0.5, 0.0, 0.0697], ["N", 0.6667, 0.3333, 0.0697], ["N", 0.8333, 0.6667, 0.0697], ["N", 0.8333, 0.1667, 0.0697], ["Ga", 0.0, 0.5, 0.1119], ["Ga", 0.1667, 0.8333, 0.1119], ["Ga", 0.0, 0.0, 0.1119], ["Ga", 0.1667, 0.3333, 0.1119], ["Ga", 0.3333, 0.6667, 0.1119], ["Ga", 0.3333, 0.1667, 0.1119], ["Ga", 0.5, 0.5, 0.1119], ["Ga", 0.6667, 0.8333, 0.1119], ["Ga", 0.5, 0.0, 0.1119], ["Ga", 0.6667, 0.3333, 0.1119], ["Ga", 0.8333, 0.6667, 0.1119], ["Ga", 0.8333, 0.1667, 0.1119], ["N", 0.1667, 0.6667, 0.1256], ["N", 0.3333, 1.0, 0.1256], ["N", 0.1667, 0.1667, 0.1256], ["N", 0.3333, 0.5, 0.1256], ["N", 0.5, 0.8333, 0.1256], ["N", 0.5, 0.3333, 0.1256], ["N", 0.6667, 0.6667, 0.1256], ["N", 0.8333, 1.0, 0.1256], ["N", 0.6667, 0.1667, 0.1256], ["N", 0.8333, 0.5, 0.1256], ["N", 0.0, 0.8333, 0.1256], ["N", 1.0, 0.3333, 0.1256], ["Ga", 0.1667, 0.6667, 0.1678], ["Ga", 0.3333, 1.0, 0.1678], ["Ga", 0.1667, 0.1667, 0.1678], ["Ga", 0.3333, 0.5, 0.1678], ["Ga", 0.5, 0.8333, 0.1678], ["Ga", 0.5, 0.3333, 0.1678], ["Ga", 0.6667, 0.6667, 0.1678], ["Ga", 0.8333, 1.0, 0.1678], ["Ga", 0.6667, 0.1667, 0.1678], ["Ga", 0.8333, 0.5, 0.1678], ["Ga", 0.0, 0.8333, 0.1678], ["Ga", 1.0, 0.3333, 0.1678], ["N", 0.0, 0.5, 0.1816], ["N", 0.1667, 0.8333, 0.1816], ["N", 0.0, 0.0, 0.1816], ["N", 0.1667, 0.3333, 0.1816], ["N", 0.3333, 0.6667, 0.1816], ["N", 0.3333, 0.1667, 0.1816], ["N", 0.5, 0.5, 0.1816], ["N", 0.6667, 0.8333, 0.1816], ["N", 0.5, 0.0, 0.1816], ["N", 0.6667, 0.3333, 0.1816], ["N", 0.8333, 0.6667, 0.1816], ["N", 0.8333, 0.1667, 0.1816], ["Ga", 0.0, 0.5, 0.2237], ["Ga", 0.1667, 0.8333, 0.2237], ["Ga", 0.0, 0.0, 0.2237], ["Ga", 0.1667, 0.3333, 0.2237], ["Ga", 0.3333, 0.6667, 0.2237], ["Ga", 0.3333, 0.1667, 0.2237], ["Ga", 0.5, 0.5, 0.2237], ["Ga", 0.6667, 0.8333, 0.2237], ["Ga", 0.5, 0.0, 0.2237], ["Ga", 0.6667, 0.3333, 0.2237], ["Ga", 0.8333, 0.6667, 0.2237], ["Ga", 0.8333, 0.1667, 0.2237], ["N", 0.1667, 0.6667, 0.2375], ["N", 0.3333, 1.0, 0.2375], ["N", 0.1667, 0.1667, 0.2375], ["N", 0.3333, 0.5, 0.2375], ["N", 0.5, 0.8333, 0.2375], ["N", 0.5, 0.3333, 0.2375], ["N", 0.6667, 0.6667, 0.2375], ["N", 0.8333, 1.0, 0.2375], ["N", 0.6667, 0.1667, 0.2375], ["N", 0.8333, 0.5, 0.2375], ["N", 0.0, 0.8333, 0.2375], ["N", 1.0, 0.3333, 0.2375], ["H", 0.3333, 1.0, 0.2595], ["H", 0.1667, 0.1667, 0.2595], ["H", 0.3333, 0.5, 0.2595], ["H", 0.5, 0.8333, 0.2595], ["H", 0.6667, 0.6667, 0.2595], ["H", 0.6667, 0.1667, 0.2595], ["H", 0.8333, 0.5, 0.2595], ["H", 0.0, 0.8333, 0.2595], ["H", 1.0, 0.3333, 0.2595], ["O", 0.1766, 0.8752, 0.6443], ["Tm", 0.6749, 0.3522, 0.7255], ["O", 0.0692, 0.6058, 0.7507], ["O", 0.1689, 0.9335, 0.787], ["O", 0.2334, 0.3155, 0.7256], ["O", 0.6232, 0.9147, 0.8264], ["O", 0.7833, 0.1902, 0.809], ["O", 0.9342, 0.7597, 0.7491], ["O", 0.1544, 0.0497, 0.6812], ["O", 0.8056, 0.2055, 0.6429], ["O", 0.8816, 0.5604, 0.7098], ["O", 0.6644, 0.1707, 0.9172], ["O", 0.7575, 0.7736, 0.8212], ["Si", 0.6899, 0.1693, 0.9519], ["O", 0.8731, 0.9565, 0.8667], ["Tm", 0.4291, 0.1174, 0.9244], ["O", 0.845, 0.6967, 0.8676], ["Tm", 0.3896, 0.3501, 0.7555], ["Si", 0.1386, 0.8688, 0.8188], ["O", 0.0027, 0.078, 0.642], ["O", 0.9598, 0.6578, 0.9154], ["O", 0.0649, 0.7016, 0.8158], ["O", 0.0834, 0.5514, 0.8557], ["O", 0.1578, 0.5479, 0.6876], ["Si", 0.0047, 0.0381, 0.6755], ["Si", 0.344, 0.578, 0.7904], ["Si", 0.6648, 0.1831, 0.658], ["O", 0.638, 0.8038, 0.9581], ["O", 0.8482, 0.687, 0.644], ["O", 0.8645, 0.8227, 0.9171], ["O", 0.4758, 0.2273, 0.7444], ["Si", 0.123, 0.1625, 0.9446], ["Si", 0.9976, 0.6761, 0.7329], ["O", 0.6684, 0.3573, 0.8149], ["O", 0.4973, 0.6626, 0.8043], ["Si", 0.7668, 0.7559, 0.6621], ["O", 0.2932, 0.4097, 0.7928], ["O", 0.1118, 0.213, 0.8219], ["Tm", 0.1633, 0.5054, 0.7322], ["O", 0.4681, 0.4398, 0.6379], ["Si", 0.0112, 0.5465, 0.9277], ["O", 0.2286, 0.5975, 0.8075], ["Si", 0.6063, 0.7614, 0.8284], ["O", 0.1658, 0.3044, 0.9613], ["Si", 0.282, 0.0343, 0.8705], ["O", 0.3463, 0.5936, 0.7564], ["O", 0.7534, 0.3175, 0.9676], ["Tm", 0.8012, 0.9839, 0.9123], ["Si", 0.8309, 0.6771, 0.9028], ["O", 0.0335, 0.1352, 0.9157], ["Si", 0.3044, 0.8691, 0.7105], ["O", 0.4435, 0.1601, 0.8759], ["Si", 0.2834, 0.2874, 0.8165], ["O", 0.0059, 0.8905, 0.8271], ["O", 0.0517, 0.0983, 0.7571], ["Si", 0.5248, 0.5235, 0.6993], ["O", 0.9916, 0.1339, 0.7003], ["O", 0.5733, 0.7002, 0.8606], ["O", 0.1558, 0.5968, 0.9109], ["O", 0.1948, 0.8634, 0.9609], ["Si", 0.3209, 0.6371, 0.6781], ["O", 0.2505, 0.1316, 0.9382], ["O", 0.1271, 0.7794, 0.7075], ["O", 0.5073, 0.527, 0.9586], ["Tm", 0.979, 0.2209, 0.7889], ["Si", 0.4925, 0.6669, 0.9477], ["O", 0.402, 0.5582, 0.6918], ["Si", 0.6812, 0.0226, 0.7994], ["O", 0.8864, 0.8776, 0.6817], ["O", 0.7924, 0.1074, 0.9592], ["O", 0.3417, 0.9119, 0.7423], ["O", 0.7434, 0.3437, 0.8721], ["O", 0.7587, 0.5756, 0.9632], ["Si", 0.7818, 0.3368, 0.7981], ["O", 0.345, 0.6927, 0.8725], ["O", 0.3925, 0.3566, 0.8417], ["Tm", 0.0624, 0.1948, 0.8709], ["O", 0.355, 0.0013, 0.6882], ["Si", 0.4906, 0.3255, 0.6539], ["O", 0.6716, 0.2247, 0.6907], ["O", 0.5616, 0.5061, 0.7318], ["O", 0.268, 0.9433, 0.8408], ["O", 0.5337, 0.044, 0.6438], ["Tm", 0.0014, 0.642, 0.671], ["Si", 0.2598, 0.0152, 0.6645], ["Tm", 0.0914, 0.8982, 0.9298], ["O", 0.3726, 0.7807, 0.6966], ["O", 0.691, 0.8143, 0.6419], ["O", 0.1855, 0.4084, 0.8783], ["O", 0.5256, 0.0604, 0.9616], ["Si", 0.7972, 0.2747, 0.8946], ["O", 0.0148, 0.0138, 0.9619], ["Si", 0.4966, 0.7404, 0.8864], ["O", 0.9876, 0.5122, 0.6407], ["Tm", 0.5777, 0.3545, 0.8545], ["O", 0.6284, 0.3149, 0.6421], ["O", 0.0099, 0.2968, 0.7451], ["Tm", 0.9537, 0.9038, 0.7787], ["Tm", 0.3961, 0.0601, 0.7736], ["O", 0.8097, 0.0064, 0.7846], ["O", 0.3571, 0.656, 0.962], ["O", 0.8571, 0.1765, 0.884], ["Si", 0.0713, 0.2019, 0.7305], ["O", 0.9566, 0.431, 0.8056], ["O", 0.3337, 0.2101, 0.7936], ["Si", 0.6248, 0.4863, 0.943], ["O", 0.5561, 0.0188, 0.7827], ["O", 0.6637, 0.6363, 0.6834], ["Si", 0.194, 0.5553, 0.8801], ["O", 0.5379, 0.3224, 0.9408], ["O", 0.4986, 0.3658, 0.6873], ["Si", 0.8699, 0.833, 0.8489], ["O", 0.9049, 0.3916, 0.9169], ["O", 0.0284, 0.5577, 0.9615], ["O", 0.2552, 0.941, 0.8996], ["O", 0.5949, 0.8958, 0.8969], ["O", 0.3453, 0.6612, 0.6442], ["O", 0.4767, 0.6387, 0.9136], ["O", 0.769, 0.3389, 0.7639], ["Si", 0.0827, 0.5689, 0.8216], ["O", 0.356, 0.1646, 0.6443], ["O", 0.1741, 0.0878, 0.8688], ["O", 0.6761, 0.5453, 0.9097]]}, "structure_after_r2scan": {"lattice_angstrom": [[9.567, 5.524, 0.0], [-9.567, 5.524, 0.0], [0.0, 0.0, 46.435]], "sites_fractional": [["Ga", 0.9996, 0.5028, 0.6038], ["Ga", 0.1678, 0.8392, 0.6052], ["Ga", 0.9961, 0.008, 0.6067], ["Ga", 0.1675, 0.3354, 0.5985], ["Ga", 0.3344, 0.6713, 0.6063], ["Ga", 0.3366, 0.1669, 0.6018], ["Ga", 0.4992, 0.4993, 0.6014], ["Ga", 0.6681, 0.8336, 0.6048], ["Ga", 0.5076, 0.0065, 0.6058], ["Ga", 0.6681, 0.3358, 0.6015], ["Ga", 0.8342, 0.6683, 0.605], ["Ga", 0.8308, 0.1708, 0.6066], ["N", 0.17, 0.6735, 0.5911], ["N", 0.3368, 0.0009, 0.5908], ["N", 0.1691, 0.1679, 0.5908], ["N", 0.3328, 0.5044, 0.5901], ["N", 0.502, 0.8365, 0.5918], ["N", 0.4994, 0.3315, 0.5882], ["N", 0.6668, 0.6661, 0.5901], ["N", 0.8319, 0.0053, 0.5911], ["N", 0.6685, 0.1707, 0.5891], ["N", 0.8316, 0.5036, 0.5895], ["N", 0.0003, 0.841, 0.592], ["N", 1.0, 0.3336, 0.5906], ["Ga", 0.1678, 0.6683, 0.549], ["Ga", 0.3344, 0.9991, 0.5486], ["Ga", 0.1663, 0.1651, 0.5478], ["Ga", 0.3341, 0.5023, 0.5477], ["Ga", 0.5006, 0.8342, 0.5494], ["Ga", 0.5004, 0.3329, 0.5471], ["Ga", 0.6678, 0.6674, 0.5483], ["Ga", 0.8329, 0.0011, 0.5492], ["Ga", 0.6667, 0.1665, 0.5481], ["Ga", 0.8329, 0.501, 0.548], ["Ga", 1.0, 0.8344, 0.5493], ["Ga", 0.9977, 0.3327, 0.5481], ["N", 0.0, 0.5, 0.5345], ["N", 0.1667, 0.8333, 0.5345], ["N", 0.0, 0.0, 0.5345], ["N", 0.1667, 0.3333, 0.5345], ["N", 0.3333, 0.6667, 0.5345], ["N", 0.3333, 0.1667, 0.5345], ["N", 0.5, 0.5, 0.5345], ["N", 0.6667, 0.8333, 0.5345], ["N", 0.5, 0.0, 0.5345], ["N", 0.6667, 0.3333, 0.5345], ["N", 0.8333, 0.6667, 0.5345], ["N", 0.8333, 0.1667, 0.5345], ["Ga", 0.0, 0.5, 0.4924], ["Ga", 0.1667, 0.8333, 0.4924], ["Ga", 0.0, 0.0, 0.4924], ["Ga", 0.1667, 0.3333, 0.4924], ["Ga", 0.3333, 0.6667, 0.4924], ["Ga", 0.3333, 0.1667, 0.4924], ["Ga", 0.5, 0.5, 0.4924], ["Ga", 0.6667, 0.8333, 0.4924], ["Ga", 0.5, 0.0, 0.4924], ["Ga", 0.6667, 0.3333, 0.4924], ["Ga", 0.8333, 0.6667, 0.4924], ["Ga", 0.8333, 0.1667, 0.4924], ["N", 0.1667, 0.6667, 0.4786], ["N", 0.3333, 1.0, 0.4786], ["N", 0.1667, 0.1667, 0.4786], ["N", 0.3333, 0.5, 0.4786], ["N", 0.5, 0.8333, 0.4786], ["N", 0.5, 0.3333, 0.4786], ["N", 0.6667, 0.6667, 0.4786], ["N", 0.8333, 1.0, 0.4786], ["N", 0.6667, 0.1667, 0.4786], ["N", 0.8333, 0.5, 0.4786], ["N", 0.0, 0.8333, 0.4786], ["N", 1.0, 0.3333, 0.4786], ["Ga", 0.1667, 0.6667, 0.4364], ["Ga", 0.3333, 1.0, 0.4364], ["Ga", 0.1667, 0.1667, 0.4364], ["Ga", 0.3333, 0.5, 0.4364], ["Ga", 0.5, 0.8333, 0.4364], ["Ga", 0.5, 0.3333, 0.4364], ["Ga", 0.6667, 0.6667, 0.4364], ["Ga", 0.8333, 1.0, 0.4364], ["Ga", 0.6667, 0.1667, 0.4364], ["Ga", 0.8333, 0.5, 0.4364], ["Ga", 0.0, 0.8333, 0.4364], ["Ga", 1.0, 0.3333, 0.4364], ["N", 0.0, 0.5, 0.4227], ["N", 0.1667, 0.8333, 0.4227], ["N", 0.0, 0.0, 0.4227], ["N", 0.1667, 0.3333, 0.4227], ["N", 0.3333, 0.6667, 0.4227], ["N", 0.3333, 0.1667, 0.4227], ["N", 0.5, 0.5, 0.4227], ["N", 0.6667, 0.8333, 0.4227], ["N", 0.5, 0.0, 0.4227], ["N", 0.6667, 0.3333, 0.4227], ["N", 0.8333, 0.6667, 0.4227], ["N", 0.8333, 0.1667, 0.4227], ["Ga", 0.0, 0.5, 0.3805], ["Ga", 0.1667, 0.8333, 0.3805], ["Ga", 0.0, 0.0, 0.3805], ["Ga", 0.1667, 0.3333, 0.3805], ["Ga", 0.3333, 0.6667, 0.3805], ["Ga", 0.3333, 0.1667, 0.3805], ["Ga", 0.5, 0.5, 0.3805], ["Ga", 0.6667, 0.8333, 0.3805], ["Ga", 0.5, 0.0, 0.3805], ["Ga", 0.6667, 0.3333, 0.3805], ["Ga", 0.8333, 0.6667, 0.3805], ["Ga", 0.8333, 0.1667, 0.3805], ["N", 0.1667, 0.6667, 0.3667], ["N", 0.3333, 1.0, 0.3667], ["N", 0.1667, 0.1667, 0.3667], ["N", 0.3333, 0.5, 0.3667], ["N", 0.5, 0.8333, 0.3667], ["N", 0.5, 0.3333, 0.3667], ["N", 0.6667, 0.6667, 0.3667], ["N", 0.8333, 1.0, 0.3667], ["N", 0.6667, 0.1667, 0.3667], ["N", 0.8333, 0.5, 0.3667], ["N", 0.0, 0.8333, 0.3667], ["N", 1.0, 0.3333, 0.3667], ["H", 0.3333, 1.0, 0.3448], ["H", 0.1667, 0.1667, 0.3448], ["H", 0.3333, 0.5, 0.3448], ["H", 0.5, 0.8333, 0.3448], ["H", 0.6667, 0.6667, 0.3448], ["H", 0.6667, 0.1667, 0.3448], ["H", 0.8333, 0.5, 0.3448], ["H", 0.0, 0.8333, 0.3448], ["H", 1.0, 0.3333, 0.3448], ["Ga", 0.9973, 0.5008, 0.9987], ["Ga", 0.1679, 0.8294, 0.9973], ["Ga", 0.9986, 0.9948, 0.0018], ["Ga", 0.1644, 0.3316, 0.0007], ["Ga", 0.3322, 0.6653, 0.0001], ["Ga", 0.3272, 0.1621, 0.9979], ["Ga", 0.4988, 0.4988, 0.0013], ["Ga", 0.665, 0.8329, 0.9991], ["Ga", 0.4983, 0.0019, 0.0012], ["Ga", 0.6754, 0.3305, 0.0022], ["Ga", 0.824, 0.6541, 0.9998], ["Ga", 0.8332, 0.1619, 0.0002], ["N", 0.1686, 0.6663, 0.0138], ["N", 0.3314, 0.0009, 0.0134], ["N", 0.1662, 0.1644, 0.0146], ["N", 0.332, 0.4964, 0.014], ["N", 0.4998, 0.8348, 0.0134], ["N", 0.5006, 0.3296, 0.0114], ["N", 0.6639, 0.6661, 0.014], ["N", 0.8318, 0.9952, 0.0139], ["N", 0.6669, 0.1595, 0.0162], ["N", 0.8353, 0.4995, 0.0157], ["N", 0.9951, 0.8241, 0.0121], ["N", 0.9975, 0.3326, 0.0128], ["Ga", 0.1671, 0.6672, 0.0553], ["Ga", 0.3327, 0.0001, 0.0553], ["Ga", 0.1672, 0.1667, 0.0561], ["Ga", 0.3329, 0.4998, 0.056], ["Ga", 0.5002, 0.8339, 0.0555], ["Ga", 0.4996, 0.3321, 0.0552], ["Ga", 0.6671, 0.6674, 0.0559], ["Ga", 0.8326, 0.9992, 0.0559], ["Ga", 0.6667, 0.1652, 0.0569], ["Ga", 0.8346, 0.5007, 0.0566], ["Ga", 0.9995, 0.8311, 0.0549], ["Ga", 0.9992, 0.3338, 0.0553], ["N", 0.0, 0.5, 0.0697], ["N", 0.1667, 0.8333, 0.0697], ["N", 0.0, 0.0, 0.0697], ["N", 0.1667, 0.3333, 0.0697], ["N", 0.3333, 0.6667, 0.0697], ["N", 0.3333, 0.1667, 0.0697], ["N", 0.5, 0.5, 0.0697], ["N", 0.6667, 0.8333, 0.0697], ["N", 0.5, 0.0, 0.0697], ["N", 0.6667, 0.3333, 0.0697], ["N", 0.8333, 0.6667, 0.0697], ["N", 0.8333, 0.1667, 0.0697], ["Ga", 0.0, 0.5, 0.1119], ["Ga", 0.1667, 0.8333, 0.1119], ["Ga", 0.0, 0.0, 0.1119], ["Ga", 0.1667, 0.3333, 0.1119], ["Ga", 0.3333, 0.6667, 0.1119], ["Ga", 0.3333, 0.1667, 0.1119], ["Ga", 0.5, 0.5, 0.1119], ["Ga", 0.6667, 0.8333, 0.1119], ["Ga", 0.5, 0.0, 0.1119], ["Ga", 0.6667, 0.3333, 0.1119], ["Ga", 0.8333, 0.6667, 0.1119], ["Ga", 0.8333, 0.1667, 0.1119], ["N", 0.1667, 0.6667, 0.1256], ["N", 0.3333, 1.0, 0.1256], ["N", 0.1667, 0.1667, 0.1256], ["N", 0.3333, 0.5, 0.1256], ["N", 0.5, 0.8333, 0.1256], ["N", 0.5, 0.3333, 0.1256], ["N", 0.6667, 0.6667, 0.1256], ["N", 0.8333, 1.0, 0.1256], ["N", 0.6667, 0.1667, 0.1256], ["N", 0.8333, 0.5, 0.1256], ["N", 0.0, 0.8333, 0.1256], ["N", 1.0, 0.3333, 0.1256], ["Ga", 0.1667, 0.6667, 0.1678], ["Ga", 0.3333, 1.0, 0.1678], ["Ga", 0.1667, 0.1667, 0.1678], ["Ga", 0.3333, 0.5, 0.1678], ["Ga", 0.5, 0.8333, 0.1678], ["Ga", 0.5, 0.3333, 0.1678], ["Ga", 0.6667, 0.6667, 0.1678], ["Ga", 0.8333, 1.0, 0.1678], ["Ga", 0.6667, 0.1667, 0.1678], ["Ga", 0.8333, 0.5, 0.1678], ["Ga", 0.0, 0.8333, 0.1678], ["Ga", 1.0, 0.3333, 0.1678], ["N", 0.0, 0.5, 0.1816], ["N", 0.1667, 0.8333, 0.1816], ["N", 0.0, 0.0, 0.1816], ["N", 0.1667, 0.3333, 0.1816], ["N", 0.3333, 0.6667, 0.1816], ["N", 0.3333, 0.1667, 0.1816], ["N", 0.5, 0.5, 0.1816], ["N", 0.6667, 0.8333, 0.1816], ["N", 0.5, 0.0, 0.1816], ["N", 0.6667, 0.3333, 0.1816], ["N", 0.8333, 0.6667, 0.1816], ["N", 0.8333, 0.1667, 0.1816], ["Ga", 0.0, 0.5, 0.2237], ["Ga", 0.1667, 0.8333, 0.2237], ["Ga", 0.0, 0.0, 0.2237], ["Ga", 0.1667, 0.3333, 0.2237], ["Ga", 0.3333, 0.6667, 0.2237], ["Ga", 0.3333, 0.1667, 0.2237], ["Ga", 0.5, 0.5, 0.2237], ["Ga", 0.6667, 0.8333, 0.2237], ["Ga", 0.5, 0.0, 0.2237], ["Ga", 0.6667, 0.3333, 0.2237], ["Ga", 0.8333, 0.6667, 0.2237], ["Ga", 0.8333, 0.1667, 0.2237], ["N", 0.1667, 0.6667, 0.2375], ["N", 0.3333, 1.0, 0.2375], ["N", 0.1667, 0.1667, 0.2375], ["N", 0.3333, 0.5, 0.2375], ["N", 0.5, 0.8333, 0.2375], ["N", 0.5, 0.3333, 0.2375], ["N", 0.6667, 0.6667, 0.2375], ["N", 0.8333, 1.0, 0.2375], ["N", 0.6667, 0.1667, 0.2375], ["N", 0.8333, 0.5, 0.2375], ["N", 0.0, 0.8333, 0.2375], ["N", 1.0, 0.3333, 0.2375], ["H", 0.3333, 1.0, 0.2595], ["H", 0.1667, 0.1667, 0.2595], ["H", 0.3333, 0.5, 0.2595], ["H", 0.5, 0.8333, 0.2595], ["H", 0.6667, 0.6667, 0.2595], ["H", 0.6667, 0.1667, 0.2595], ["H", 0.8333, 0.5, 0.2595], ["H", 0.0, 0.8333, 0.2595], ["H", 1.0, 0.3333, 0.2595], ["O", 0.1763, 0.878, 0.645], ["Tm", 0.6723, 0.3568, 0.7274], ["O", 0.0806, 0.6104, 0.7512], ["O", 0.1716, 0.9236, 0.79], ["O", 0.2354, 0.3177, 0.7269], ["O", 0.6414, 0.9375, 0.83], ["O", 0.7902, 0.2116, 0.8108], ["O", 0.9433, 0.7633, 0.7521], ["O", 0.1557, 0.0523, 0.6824], ["O", 0.8052, 0.2069, 0.6436], ["O", 0.8842, 0.5653, 0.7119], ["O", 0.6685, 0.1752, 0.9181], ["O", 0.7762, 0.797, 0.8227], ["Si", 0.6942, 0.1713, 0.9526], ["O", 0.8971, 0.9646, 0.8713], ["Tm", 0.4352, 0.1235, 0.9257], ["O", 0.842, 0.6956, 0.8685], ["Tm", 0.3862, 0.3539, 0.7597], ["Si", 0.1532, 0.8726, 0.8226], ["O", 0.0033, 0.0788, 0.6431], ["O", 0.9659, 0.6662, 0.9155], ["O", 0.0839, 0.7069, 0.8255], ["O", 0.0972, 0.5213, 0.8569], ["O", 0.1562, 0.553, 0.6872], ["Si", 0.0048, 0.0387, 0.6768], ["Si", 0.3593, 0.5824, 0.7931], ["Si", 0.6643, 0.1848, 0.6588], ["O", 0.6447, 0.8079, 0.9588], ["O", 0.8428, 0.6832, 0.6451], ["O", 0.854, 0.8139, 0.9193], ["O", 0.4789, 0.2345, 0.7482], ["Si", 0.1413, 0.1683, 0.9488], ["Si", 0.0032, 0.679, 0.7349], ["O", 0.7094, 0.4097, 0.818], ["O", 0.5155, 0.6875, 0.8049], ["Si", 0.7652, 0.7558, 0.6632], ["O", 0.3154, 0.4201, 0.7987], ["O", 0.1217, 0.2471, 0.8265], ["Tm", 0.1762, 0.5088, 0.7325], ["O", 0.4685, 0.4419, 0.6385], ["Si", 0.017, 0.5548, 0.9285], ["O", 0.2485, 0.6141, 0.809], ["Si", 0.6225, 0.7832, 0.8292], ["O", 0.1507, 0.306, 0.9616], ["Si", 0.3105, 0.074, 0.8679], ["O", 0.3536, 0.5824, 0.7588], ["O", 0.7599, 0.3173, 0.9692], ["Tm", 0.8036, 0.9828, 0.9171], ["Si", 0.8309, 0.6757, 0.9034], ["O", 0.0979, 0.1233, 0.9157], ["Si", 0.3061, 0.8731, 0.7118], ["O", 0.4679, 0.1855, 0.8784], ["Si", 0.2953, 0.2863, 0.8245], ["O", 0.0234, 0.8975, 0.8319], ["O", 0.06, 0.1042, 0.7593], ["Si", 0.5206, 0.5235, 0.7008], ["O", 0.9912, 0.1318, 0.7022], ["O", 0.5903, 0.7163, 0.8612], ["O", 0.1605, 0.6046, 0.9116], ["O", 0.1933, 0.8684, 0.9596], ["Si", 0.3208, 0.6406, 0.6786], ["O", 0.2817, 0.1545, 0.9569], ["O", 0.1294, 0.785, 0.7091], ["O", 0.5139, 0.5292, 0.959], ["Tm", 0.9921, 0.2415, 0.7917], ["Si", 0.5008, 0.6697, 0.9479], ["O", 0.3952, 0.5569, 0.6935], ["Si", 0.6935, 0.0426, 0.802], ["O", 0.8876, 0.877, 0.6825], ["O", 0.7955, 0.1076, 0.9595], ["O", 0.3481, 0.9197, 0.7434], ["O", 0.7604, 0.334, 0.8708], ["O", 0.7662, 0.581, 0.9629], ["Si", 0.7997, 0.363, 0.7996], ["O", 0.3543, 0.6927, 0.8749], ["O", 0.4327, 0.3898, 0.8431], ["Tm", 0.0763, 0.205, 0.8736], ["O", 0.3558, 0.0028, 0.6888], ["Si", 0.4904, 0.3277, 0.6547], ["O", 0.6697, 0.2273, 0.6913], ["O", 0.5584, 0.5038, 0.733], ["O", 0.2906, 0.9593, 0.8428], ["O", 0.5338, 0.0453, 0.6443], ["Tm", 0.0053, 0.64, 0.673], ["Si", 0.2597, 0.0171, 0.6655], ["Tm", 0.0819, 0.9019, 0.9295], ["O", 0.3716, 0.7811, 0.6981], ["O", 0.6937, 0.8181, 0.6426], ["O", 0.2075, 0.4095, 0.8879], ["O", 0.5298, 0.0622, 0.9621], ["Si", 0.8074, 0.2764, 0.8965], ["O", 0.0119, 0.0172, 0.9622], ["Si", 0.5093, 0.7459, 0.8873], ["O", 0.9818, 0.5136, 0.6406], ["Tm", 0.6149, 0.3963, 0.858], ["O", 0.6272, 0.3161, 0.6426], ["O", 0.0153, 0.3023, 0.7464], ["Tm", 0.9636, 0.9105, 0.7815], ["Tm", 0.3975, 0.0626, 0.7764], ["O", 0.8229, 0.0267, 0.7882], ["O", 0.3649, 0.6593, 0.9619], ["O", 0.8794, 0.181, 0.8923], ["Si", 0.0734, 0.2038, 0.7322], ["O", 0.9764, 0.4463, 0.8056], ["O", 0.3313, 0.2073, 0.7987], ["Si", 0.6305, 0.4881, 0.9436], ["O", 0.5626, 0.0275, 0.7857], ["O", 0.6579, 0.6403, 0.6847], ["Si", 0.2074, 0.5513, 0.8834], ["O", 0.547, 0.3243, 0.9424], ["O", 0.4976, 0.3678, 0.6879], ["Si", 0.8818, 0.8419, 0.851], ["O", 0.9044, 0.4008, 0.9186], ["O", 0.0319, 0.5667, 0.9623], ["O", 0.2466, 0.9897, 0.8983], ["O", 0.6039, 0.8999, 0.8997], ["O", 0.3492, 0.6664, 0.6448], ["O", 0.4939, 0.6425, 0.914], ["O", 0.7761, 0.3585, 0.7657], ["Si", 0.1019, 0.5721, 0.8243], ["O", 0.3554, 0.1664, 0.6451], ["O", 0.2314, 0.1518, 0.8552], ["O", 0.6802, 0.5367, 0.9094]]}, "definitions": "The barrier for holes is the channel's valence edge less the insulator's, and that for electrons is the insulator's conduction edge less the channel's. By our own rule, the glass's valence edge passes over one filled level for every 20 anions, which in oxides usually puts it 0.2 to 0.7 eV under the highest, and with nitrogen can put it further. Its conduction edge passes over up to as many empty levels that are spread over fewer than ten atoms.", "run_times": ["r²SCAN and HSE06 on the channel's crystal in our DFT code (4 atoms): 11 s on 16 vCPUs (Intel Xeon).", "melt, quench and vibrations of the glass with PET-MAD, 6 runs (114 atoms): 1,681 to 2,098 s each on 4 vCPUs (AMD EPYC, Intel Xeon).", "r²SCAN relaxation of the glass in our DFT code, 6 runs (114 atoms): 259 to 914 s each on 16 vCPUs (AMD EPYC, Intel Xeon).", "levels of the glass in our DFT code, once with HSE06 and twice with dielectric-dependent PBE0, 6 runs (114 atoms): 216 to 539 s each on 16 vCPUs (AMD EPYC, Intel Xeon).", "melt and quench of the insulator on the channel with PET-MAD, 10 runs (291 atoms): 1,097 to 1,828 s each on 16 vCPUs (AMD EPYC, Intel Xeon).", "r²SCAN relaxation of the stack in our DFT code, 10 runs (381 atoms): 463 to 1,417 s each on 16 vCPUs (AMD EPYC, Intel Xeon)."]}